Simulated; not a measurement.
{"formula": "Rh2IrO6", "space_group": "Pnnm", "property": "electric field gradients and quadrupole couplings", "method": {"name": "r²SCAN", "program": "dft", "known_error": "These runs use's own PAW data, which differ from the ground state's."}, "notes": ["The gradients are for atoms at rest. Vzz is the tensor's principal value of largest size. A coupling is the size of eQVzz/h, for the isotope's tabulated quadrupole moment Q (Stone, IAEA, INDC(NDS)-0833, 2021). A site's number counts its element's sites in the structure's order.", "Spin–orbit coupling is left out, which can move the gradients at and beside Ir. In our tests it moved some heavy elements' by next to nothing, and Bi's in Bi₂Se₃ by over half."], "caution": "Some of these results are doubtful; see the notes after them.", "values": {"sites": {"Rh": {"Vzz_1e21_V_per_m2": 5.29, "asymmetry": 0.88}, "Ir": {"Vzz_1e21_V_per_m2": -26.9, "asymmetry": 0.88, "Vzz_axis": "towards a neighbouring O", "isotope": "191Ir", "quadrupole_coupling_size_MHz": 531, "highest_NQR_line_MHz": 298}, "O1": {"Vzz_1e21_V_per_m2": -3.79, "asymmetry": 0.22, "isotope": "17O", "quadrupole_coupling_size_MHz": 2.35, "highest_NQR_line_MHz": 0.697}, "O2": {"Vzz_1e21_V_per_m2": -7.16, "asymmetry": 0.29, "isotope": "17O", "quadrupole_coupling_size_MHz": 4.43, "highest_NQR_line_MHz": 1.31}}}, "structure": {"cell": {"a": 4.306, "b": 5.299, "c": 8.533}, "sites": [["Rh", "4e", 0, 0, 0.1814], ["Ir", "2c", 0, 0.5, 0], ["O", "4g", 0.2122, 0.1636, 0], ["O", "8h", 0.234, 0.6713, 0.1616]], "relaxed_in": "r²SCAN", "starting_structure": "a calculated one from the Alexandria database"}, "ground_state": {"method": "r²SCAN", "program": "dft", "energy_above_hull_meV_per_atom": 98, "magnetic_order": "none"}, "notes_on_the_results": {"notes": ["By Löwdin's projections in the DFT code, Ir's d orbitals hold 6.92 electrons, and dxy + dx²−y² − (dxz + dyz)/2 − dz² is −0.34, with z along the axis of Vzz. These counts move charge from anions to cations, so they compare only between sites with like neighbours, and to about 0.03 electron. A positive imbalance makes Vzz more positive, but uneven p orbitals, which aren't counted, often outweigh it.", "The gradient at Ir is less sure than the known error says.", "At Rh, O1 and O2, a coarser mesh of k-points may change the gradient by up to a quarter, or by 0.04 × 10²¹ V/m² where it is small.", "Where the asymmetry is near 1, Vzz's sign and axis say little.", "The remaining notes are on the crystal's structure and ground state.", "The crystal lies 98 meV per atom above another structure of this formula, one built by analogy with a form of Rh₂OsO₆, in space group P4_2/mnm."]}, "run_times": {"this_property": ["r²SCAN single point with electric field gradients (18 atoms, 990 k-points): 3.2 min on 4 vCPUs (Intel Xeon).", "r²SCAN single point with electric field gradients on a coarser k-mesh as a check (18 atoms, 448 k-points): 79 s on 4 vCPUs (Intel Xeon).", "r²SCAN single point (18 atoms, 448 k-points): 24 s on 16 vCPUs (Intel Xeon).", "Together these used 25 vCPU-minutes."]}}